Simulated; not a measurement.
{"formula": "Ag13Zn3", "space_group": "Amm2", "property": "plasma frequency and Fermi velocity", "method": {"name": "r²SCAN", "program": "The DFT code and BoltzTraP2 26.3.1", "known_error": "In our tests on 28 metals, its plasma frequencies missed the measured ones by 13% in the median and were mostly too high, most of all in the magnets Fe and FeSn, at 1.7 and 2.6 times the measured."}, "notes": ["BoltzTraP2 interpolated the bands from 6636 irreducible k-points. The sums over the Fermi surface are at 300 K, without spin–orbit coupling. The plasma frequency is Drude's, unscreened. All electrons are taken to have one mean free path λ, which isn't calculated. Correlations that make electrons heavier are left out."], "structure": {"cell": {"a": 8.071, "b": 8.053, "c": 8.215}, "sites": [["Ag", "2a", 0, 0, 0.0002], ["Ag", "2a", 0, 0, 0.4962], ["Ag", "2b", 0.5, 0, 0.0001], ["Ag", "4c", 0.2548, 0, 0.7488], ["Ag", "4d", 0, 0.246, 0.2484], ["Ag", "4e", 0.5, 0.2367, 0.2522], ["Ag", "8f", 0.2536, 0.2449, 0.4986], ["Zn", "2b", 0.5, 0, 0.5056], ["Zn", "4c", 0.2474, 0, 0.2462]], "relaxed_in": "r²SCAN", "starting_structure": "a calculated one from the Alexandria database"}, "values": {"plasma_frequency_eV": 7.71, "rms_fermi_velocity_1e5_m_per_s": 12.0, "resistivity_times_mean_free_path_1e-16_ohm_m2": 10.4, "lowest_plasma_frequency_eV": 7.46, "highest_plasma_frequency_eV": 8.15, "resistivity_times_mean_free_path_along_best_axis_1e-16_ohm_m2": 9.61, "resistivity_times_mean_free_path_along_worst_axis_1e-16_ohm_m2": 11.0}, "ground_state": {"method": "r²SCAN", "program": "dft", "energy_above_hull_meV_per_atom": 14, "magnetic_order": "none"}, "notes_on_the_results": {"notes": ["The plasma frequency is 8.15 eV along a, 7.49 along c and 7.46 along b, with a root mean square of 7.71. On their own k-mesh, these sums have 0.26 states per eV and atom at the Fermi level.", "The resistivity times λ is 9.61 × 10⁻¹⁶ Ω m² along a, 10.7 along c and 11.0 along b, with a harmonic mean of 10.4."]}, "run_times": {"this_property": ["r²SCAN single point with band energies, 27 runs (16 atoms, 192 k-points): from 19 s (bands at 55 k-points) to 2.0 min (bands at 553 k-points) on 16 vCPUs, summing to 35 min.", "BoltzTraP2, band interpolation and Boltzmann transport, 5 runs (16 atoms): from 12 s (9 bands, 55 irreducible k-points) to 47 s (9 bands, 2,329 irreducible k-points) on 4 vCPUs (AMD EPYC), summing to 1.9 min.", "BoltzTraP2, band interpolation and Boltzmann transport (16 atoms, 9 bands, 6,636 irreducible k-points): 3.0 min on 32 vCPUs (AMD EPYC).", "Together these used 11 vCPU-hours."]}}